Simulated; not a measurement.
{"material": "A free film of body-centred tetragonal (P4₂/mnm) GaN with (100) faces, 3 layers of cations thick, at its crystal's own lattice, bare", "series": ["A free film of body-centred tetragonal (P4₂/mnm) GaN with (100) faces, at its crystal's own lattice, bare. What changes is the thickness.", "A free film of a compound in the phase body-centred tetragonal (P4₂/mnm) with (100) faces, 3 layers of cations thick, at its crystal's own lattice, bare. What changes is the compound."], "method": "Plane-wave PAW DFT in VASP 6.6.1, with static nuclei and a 600 eV cutoff, on a neutral periodic film of Ga6N6 with 14 Å of vacuum and a dipole correction. It was cut from the crystal's r²SCAN+rVV10 structure (indexed on a cell of 5.469, 5.469 and 3.188 Å at 90.0°, 90.0° and 90.0°), with a face of 3.188 × 5.469 Å at 90.0°. Energies are on a 3×3 k-mesh that is shifted off Γ. Levels are on a 6×4 one with Γ, which can miss a band's edge, and so are HSE06's energies, as differences from r²SCAN+rVV10's. One-shot HSE06 is HSE06's energy and levels on r²SCAN+rVV10's orbitals, without self-consistency. There is no vibrational energy, substrate or electrode. The learned potential PET-MAD, with an electrostatic term of ours, relaxed 296 arrangements of a face on 2 cuts of the crystal, with the inside held, and then 40 whole films. With its steps, r²SCAN+rVV10 relaxed 1 structure. No larger cell was searched, and no other phase unless the film fell into it. Every atom was free, with no symmetry. The other functionals' values are single points on that structure and on its crystal's. By our own marks, a film keeps its phase if at most a twentieth of its middle layers' bonds break, as few are new, and as vectors they lie within 0.35 Å of the crystal's on average. A bond that moves by over 1.2 Å counts as broken.", "known_errors": ["r²SCAN+rVV10's bare surface energies, as means over Wulff shapes, against 17 measured on oxides, nearly all by calorimetry on powders: 28% off on average (our mark is 25%), and 7 are too large in size; the changes between them are 79% off (mark 50%), and 37 of 49 go the right way. This missed our marks. The measurements disagree too: monoclinic ZrO2 has 3.45 J/m² by its heat of solution (Radha et al., 2009), and 1.93 by that of adsorbing water (Drazin and Castro, 2015).", "r²SCAN+rVV10's shifts of the outer atoms, against 18 from diffraction on TiO2, Al2O3, MgO and ZnO: 64% off on average (our mark is 40%), and 12 are too large in size; 16 of 18 have the right sign. This missed our marks.", "The crystals' ionisation energies in HSE06, one-shot or self-consistent, against 9 from photoemission on oxides and GaN: 7% off on average (our mark is 10%), and 3 are too large in size; the changes between them are 71% off (mark 50%), and 24 of 27 go the right way. This missed our marks.", "A search with twice the effort, from another seed, found a lower form, by over 0.02 J/m², in 0 of 40 bare films that keep their phase. The largest gain was 0.00 J/m², or 0% of their mean surface energy.", "The records give the forms so found, but a film with no such start may have missed as much.", "In PBEsol, Quantum ESPRESSO's energies for each area differ from VASP's by 1.1% on average, in 82 of our bare films.", "On average over the 22 of our bare GaN films that had both, one-shot HSE06 differs from self-consistent HSE06 by 0.2% in the energy for each area, +0.15 eV (+2.4%) in the ionisation energy and -0.00 eV (-0.1%) in the gap."], "thickness_at_the_crystal's_density_nm": 0.82, "r²SCAN+rVV10_phase": "Of the 16 bonds that its middle has as cut, it has broken 0, and it has made 0 new. As vectors they lie 0.17 Å from the crystal's. The coordination there is 3.8. So it keeps its phase.", "energies": {"about": "The film's energy over that of its crystal, for the area of its two faces, so it's their mean.", "surface_energy_J_per_m2": {"r²SCAN+rVV10": 1.462, "r²SCAN": 1.271, "PBEsol": 1.185, "LDA": 1.299, "one-shot HSE06": 1.173, "HSE06": 1.171, "spread_as_percent_of_the_main_value": 20}, "the_compound's_usual_phase": "wurtzite (P6₃mc)", "the_film's_energy_over_that_phase's_crystal_meV_per_cation": {"r²SCAN+rVV10": 656.2, "r²SCAN": 573.9, "PBEsol": 543.9, "LDA": 596.3, "one-shot HSE06": 529.4, "HSE06": 528.3}, "its_own_crystal's_part_of_that_meV_per_cation": {"r²SCAN+rVV10": 125.9, "r²SCAN": 112.8, "PBEsol": 114.1, "LDA": 124.9, "one-shot HSE06": 104.0, "HSE06": 103.4}}, "r²SCAN+rVV10_stress": {"about": "The film's stress beyond its crystal's, as the mean of its two faces. It's positive where a face would shrink, and x is along the cell's first axis.", "surface_stress_N_per_m": {"xx": -1.47, "yy": -1.52, "xy": 0.0}}, "levels_eV": {"the_top's_vacuum_over_the_bottom's": {"r²SCAN+rVV10": 0.0, "r²SCAN": 0.0, "PBEsol": 0.0, "LDA": 0.0, "HSE06": 0.0}, "about_the_edges": "Against the vacuum beside each face. The film's own edges are its last filled and first empty levels, wherever in the film they lie. The crystal's edges are those of the bulk, placed by the mean potential at the middle layers' cations, so they leave out surface states and confinement.", "the_film's_own_edges": {"r²SCAN+rVV10": {"top": {"ionisation_energy": 5.82, "electron_affinity": 3.49}, "bottom": {"ionisation_energy": 5.81, "electron_affinity": 3.49}, "gap": 2.33}, "one-shot HSE06": {"top": {"ionisation_energy": 6.36, "electron_affinity": 3.18}, "bottom": {"ionisation_energy": 6.36, "electron_affinity": 3.18}, "gap": 3.18}, "HSE06": {"top": {"ionisation_energy": 6.23, "electron_affinity": 3.04}, "bottom": {"ionisation_energy": 6.23, "electron_affinity": 3.04}, "gap": 3.18}}, "the_crystal's_edges": {"r²SCAN+rVV10": {"top": {"ionisation_energy": 5.9, "electron_affinity": 3.62}, "bottom": {"ionisation_energy": 5.89, "electron_affinity": 3.62}, "gap": 2.28}, "one-shot HSE06": {"top": {"ionisation_energy": 6.43, "electron_affinity": 3.29}, "bottom": {"ionisation_energy": 6.43, "electron_affinity": 3.28}, "gap": 3.15}, "HSE06": {"top": {"ionisation_energy": 6.28, "electron_affinity": 3.1}, "bottom": {"ionisation_energy": 6.28, "electron_affinity": 3.1}, "gap": 3.18}}}, "r²SCAN+rVV10_structure": {"about": "Coordinations are Hoppe's effective ones, with their weighted bond lengths. An anion's charge is Bader's, with its hydrogens'. A face's anions are those down to 1.2 Å under its outer layer of cations.", "space_group_within_0.05_A": "Pmn2_1", "its_cut_leaves_two_like_faces": true, "the_crystal": {"coordination": 4.0, "bond_A": 1.946, "bader_charge_e": 1.63, "anions": ["4 N on 4 cations at 1.95 Å, -1.63 e"]}, "layers_of_cations_from_the_top": {"coordination": [3.3, 3.8, 3.3], "bond_A": [1.892, 1.934, 1.892], "bader_charge_e": [1.6, 1.62, 1.6]}, "spacings_between_them_A": [2.59, 2.59], "their_changes_from_the_crystal's_percent": [-5.3, -5.3], "each_face's_anions_and_any_foreign_ones_inside": {"top": ["1 N on 3 cations at 1.85 Å, -1.57 e", "1 N on 4 cations at 1.95 Å, -1.61 e"], "bottom": ["1 N on 3 cations at 1.85 Å, -1.57 e", "1 N on 4 cations at 1.95 Å, -1.61 e"]}, "cell_A": [[3.188, 0.0, 0.0], [0.0, 5.469, 0.0], [0.0, 0.0, 20.0]], "fractional_positions": {"N": "0.0050 0.3189 0.6492; 0.5049 0.8177 0.6196; 0.5047 0.1740 0.5160; 0.0047 0.6740 0.4840; 0.0049 0.3179 0.3804; 0.5050 0.8191 0.3508", "Ga": "0.0049 0.6482 0.6390; 0.5050 0.1765 0.6200; 0.5047 0.8216 0.5164; 0.0047 0.3216 0.4836; 0.0049 0.6767 0.3800; 0.5048 0.1484 0.3610"}}, "run_times": ["a crystal's r²SCAN+rVV10 relaxation in VASP, with steps from PET-MAD (8 atoms): 533 s on 16 vCPUs (AMD EPYC).", "a search of the faces with the learned potential PET-MAD, 3 runs (12 atoms): 118 to 193 s each on 16 vCPUs (AMD EPYC, Intel Xeon).", "a film's r²SCAN+rVV10 relaxation in VASP, with steps from PET-MAD (12 atoms): 294 s on 8 vCPUs (Intel Xeon).", "relaxations with the learned potential PET-MAD (12 atoms): 20 s on 8 vCPUs (AMD EPYC).", "a film's single points in VASP, in r²SCAN+rVV10, r²SCAN, PBEsol and the LDA, with Bader's charges by critic2 (12 atoms): 416 s on 8 vCPUs (Intel Xeon).", "a film's one-shot HSE06 single point in VASP, after one in r²SCAN+rVV10 (12 atoms): 226 s on 16 vCPUs (Intel Xeon).", "a film's HSE06 single point in VASP, after one in r²SCAN+rVV10 (12 atoms): 1,954 s on 16 vCPUs (AMD EPYC).", "a crystal's single points in VASP, in r²SCAN+rVV10, r²SCAN, PBEsol and the LDA, with Bader's charges by critic2, 2 runs (4 to 8 atoms): 286 to 343 s each on 8 vCPUs (AMD EPYC).", "a crystal's one-shot HSE06 single point in VASP, after one in r²SCAN+rVV10, 2 runs (8 atoms): 201 to 364 s each on 16 vCPUs (Intel Xeon).", "a crystal's HSE06 single point in VASP, after one in r²SCAN+rVV10, 3 runs (4 to 8 atoms): 1,666 to 4,835 s each on 32 vCPUs (AMD EPYC).", "a crystal's single points in VASP, in r²SCAN+rVV10, r²SCAN, PBEsol and the LDA, with Bader's charges by critic2 (8 atoms): 393 s on 16 vCPUs (AMD EPYC).", "a crystal's r²SCAN+rVV10 relaxation in VASP, with steps from PET-MAD, 4 runs (2 to 4 atoms): 209 to 715 s each on 8 vCPUs (AMD EPYC).", "a crystal's one-shot HSE06 single point in VASP, after one in r²SCAN+rVV10 (4 atoms): 320 s on 8 vCPUs (AMD EPYC)."]}